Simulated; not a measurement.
{"formula": "Na2SO3", "space_group": "P-3", "property": "relaxed structure and ground state", "method": {"name": "r²SCAN", "program": "ABINIT 10.8.3", "in_general": "The crystal is relaxed with density functional theory in ABINIT, a plane-wave PAW code, using r²SCAN, a meta-GGA functional, with spin. DFT starts from a learned potential's guess (PET-MAD or PET-OMat) where that lies near the starting structure, and from the starting structure too where the guess goes far. A few collinear magnetic orders are tried wherever a moment survives, and the relaxation keeps the starting symmetry unless such an order lowers it. All this is at 0 K, for perfectly ordered crystals, without zero-point energy, spin–orbit coupling, a Hubbard U or long-range dispersion forces. ABINIT's PAW files are the JTH set, which was made with PBE.", "caveats": ["With this program's PAW files, the formation energies of some oxides, nitrides and fluorides lay 0.04 to 0.07 eV per atom from another program's in tests."]}, "structure": {"cell": {"a": 5.461, "c": 6.068}, "sites": [["Na", "1a", 0, 0, 0], ["Na", "1b", 0, 0, 0.5], ["Na", "2d", "1/3", "2/3", 0.1602], ["S", "2d", "1/3", "2/3", 0.6639], ["O", "6g", 0.1215, 0.3814, 0.7664]], "relaxed_in": "r²SCAN", "starting_structure": "a calculated one from the Materials Project", "before_relaxation": {"space_group": "P-3", "cell": {"a": 5.523, "c": 6.199}, "sites": [["Na", "1a", 0, 0, 0], ["Na", "1b", 0, 0, 0.5], ["Na", "2d", "1/3", "2/3", 0.1659], ["S", "2d", "1/3", "2/3", 0.6649], ["O", "6g", 0.1208, 0.3823, 0.7652]]}}, "values": {"volume_Å3_per_atom": 13.06, "density_g_per_cm3": 2.67, "formation_energy_eV_per_atom": -1.793, "band_gap_eV": 5.4, "least_direct_gap_eV": 5.67, "magnetic_order": "none"}, "notes_on_the_results": {"notes": ["Relaxed Na₂SO₃: space group P-3, 12 atoms in the primitive cell, 13.06 Å³ per atom, 2.67 g/cm³", "Neighbours: Na1 has 6 O at 2.32 Å [NaO₆ octahedron, angles 87 to 93°]. Na2 has 6 O at 2.45 Å [NaO₆ octahedron, angles 81 to 99°]. Na3 has 6 O (3 at 2.41 and 3 at 2.77 Å) and 2 S at 3.01 and 3.06 Å [3 more O at 3.15 Å]. S has 3 O at 1.53 Å and 2 Na at 3.01 and 3.06 Å. O has 1 S at 1.53 Å and 4 Na (3 at 2.32 to 2.45 and 1 at 2.77 Å). The shortest Na–Na distance is 3.03 Å.", "Formation energy: −1.793 eV per atom, from bcc Na (space group Im-3m), orthorhombic S₈ (space group Fddd) and O₂ molecules.", "Magnetism: no moments survive from a start with parallel spins.", "Band gap (r²SCAN): 5.40 eV, indirect, from A to a point near k = (0.33, 0.33, 0.13). The least direct gap is 5.67 eV, at a point near k = (0.29, 0.3, 0.15). Here k is in the reciprocal axes of the conventional cell."]}, "run_times": {"this_calculation": ["ABINIT, r²SCAN single point, 2 runs (12 atoms): 75 s (36 k-points, spin-polarised, light settings) and 2.1 min (150 k-points) on 16 vCPUs (AMD EPYC).", "The learned potential PET-OMat, finite-difference Hessian to precondition DFT's relaxation (12 atoms): 13 s on 4 vCPUs (AMD EPYC).", "ABINIT, r²SCAN relaxation (12 atoms, 36 k-points, 3 steps): 2.4 min on 16 vCPUs (AMD EPYC).", "ABINIT, r²SCAN single point with band energies, 3 runs (12 atoms, 72 k-points): from 98 s (bands at 40 k-points) to 2.8 min (bands at 159 k-points) on 16 vCPUs (AMD EPYC), summing to 6.4 min.", "Together these used 3.3 vCPU-hours."]}}